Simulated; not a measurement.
{"formula": "Sn3GeO8", "space_group": "Immm", "property": "point defect", "of": {"defect": "Ge on Sn's site", "site": ["Sn", "4f", 0.2494, 0.5, 0]}, "method": {"name": "r²SCAN supercell at one k-point, searched from several starting structures in PBEsol, corrected for its size, and set against HSE06's band edges, with the energies of the states that are stable or nearly so from a larger supercell of 252 atoms", "program": "VASP 6.6.1, with our DFT code for the band edges and the permittivity, and pydefect 0.10.1 for the correction", "known_error": "This sort of defect wasn't checked systematically, but donors' levels deeper than 0.1 eV were 0.4 eV from measured ones on average, and anion vacancies' 0.6 eV, and localised holes were up to 0.8 eV too deep; formation energies were 0.5 eV off for Schottky and Frenkel pairs, nearly all in halides, and a like calculation of neutral oxygen vacancies was 0.8 eV off; those tests had no larger supercell."}, "notes": ["An electron that might trap itself beside it wasn't sought. Only the nearest neighbours are listed, so longer bonds may be left out. An element's sites are numbered in the order in which the structure lists them. HSE06 often makes so wide a gap too narrow, by a few tenths of an eV or, in the widest, by over 2 eV, so levels may lie further from one edge or both than is given, and one just inside the true gap may be missed. The edges' error also passes into the formation energies of charged states, and of those with a shallow or localised carrier.", "The remaining notes are on the crystal's structure and ground state.", "The gap of an oxide of Zn, Cd, In or tetravalent Sn in r²SCAN is often half the real one."], "caution": "Some of these results are doubtful; see the notes after them.", "values": {"host_band_gap_eV": 2.88, "stable_charges": [1, 0], "transition_levels": [{"charges": "+1/0", "above_valence_band_eV": 0.52, "below_conduction_band_eV": 2.36, "kind": "hole localised at the defect"}], "formation_energy_with_fermi_level_at_valence_band_top_eV": {"+2": -0.13, "+1": -0.35, "0": 0.16}, "formation_energy_with_fermi_level_in_mid_gap_eV": 0.16, "growth_for_these_energies": {"favours_the_defect": "most", "chemical_potentials_from_elements_at_0_K_eV": {"Ge": -3.25, "Sn": -3.41}, "in_equilibrium_with": ["the phases into which the crystal would decompose, in its place", "solid GeO₂ from the Materials Project"]}, "unpaired_electrons": {"+1": 1, "0": 0}, "capture_of_a_carrier": {"charge_before": 1, "captures": "electron", "zero_phonon_line_eV": 2.36, "relaxation_energy_eV": 1.07, "mean_phonon_energy_meV": 56, "huang_rhys_factor": 19.1, "classical_barrier_to_nonradiative_capture_eV": 0.38, "emission_peak_if_radiative_eV": 1.28, "emission_width_at_300_K_eV": 0.65}}, "structure": {"cell": {"a": 6.239, "b": 6.609, "c": 6.627}, "sites": [["Sn", "2a", 0, 0, 0], ["Sn", "4f", 0.2494, 0.5, 0], ["Ge", "2b", 0, 0.5, 0.5], ["O", "4g", 0, 0.3028, 0], ["O", "4h", 0, 0.2028, 0.5], ["O", "8m", 0.2675, 0, 0.1874]], "relaxed_in": "r²SCAN", "starting_structure": "an ordered model of a disordered alloy, made by putting other elements into a structure from the Materials Project or the Crystallography Open Database and relaxing it with the learned potential PET-OMat"}, "ground_state": {"method": "r²SCAN", "program": "our DFT code", "energy_above_hull_meV_per_atom": 35, "magnetic_order": "none"}, "notes_on_the_results": {"notes": ["Charges from +2 to −2 were calculated, in a supercell of 96 atoms whose images lie 11.2 Å apart. There, at one mean-value k-point, away from Γ, VASP relaxed 41 defect structures with PBEsol, and then, with r²SCAN, the best at each charge that the defect held. A relaxation stops, often at its first step in the second functional, once it is predicted to gain under 4 meV more in the first or 8 meV in the second, and that gain is counted. One that runs out of steps may have up to 50 meV left. The size correction (after Kumagai and Oba) uses a static permittivity of 10.2 to 13.8 by axis. Each of two sites of Sn had its own search through the charges. The numbers here are for the site Sn2, on which the defect costs least in r²SCAN, to within 0.1 eV, in mid-gap.", "Aligned by the mean electrostatic potential, HSE06's valence-band top lies 0.90 eV below r²SCAN's, and its conduction-band bottom 0.19 eV above r²SCAN's, whose gap is 1.78 eV with the supercell's settings. These values leave out spin–orbit coupling, which hardly changes the ground state's gap. Unless it is said below, a deep level stays put while those edges move, so its depth changes by that edge's shift.", "With r²SCAN, VASP also relaxed the states that are stable or nearly so in a larger supercell, of 252 atoms whose images lie 14.6 Å apart, and corrected them likewise. That changed their energies by −0.04 eV at +2, −0.01 eV at +1 with the hole trapped and −0.03 eV at 0. The results include those changes, while the structures, the relaxation that follows a capture and any other state's energy are the first cell's. Counting from the valence-band top, the first cell alone gave (+1/0) at 0.54 eV.", "At the level (+1/0) the hole is localised on a single O (one with 2 Ge and 1 Sn neighbours). Its energy is taken from the orbital that it empties, in the distorted cell with that orbital filled, since r²SCAN would spread it out, and moves with the valence-band top from r²SCAN to HSE06.", "At a charge of 0, it has 6 O at 1.90 to 1.98 Å, where Sn had 6 O at 2.03 to 2.07 Å. At a charge of +1 the defect has the localised hole. 79% of its orbital is on one O. The O's 2 bonds to Ge, of 1.96 Å, lengthen by 0.13 Å, and its bond to Sn, of 2.09 Å, lengthens by 0.12 Å.", "At a charge of +2 it or the atoms near it can rearrange, but the best such structure that was found misses being stable by 0.22 eV where it comes nearest: it has 6 O at 1.81 to 2.08 Å, where Sn had 6 O at 2.03 to 2.07 Å, and lies 0.3 Å off the site, and one O atom has moved 1.1 Å off its site.", "These energies put the crystal 35 meV per atom above its competing phases of other formulas, so it is taken as level with them, which narrows the chemical potentials' range or fixes them.", "At a charge of +1 the defect can capture an electron from the conduction-band bottom, which frees 2.36 eV. The atoms then move, by 2.3 amu^½ Å in mass-weighted distance, and give 1.07 eV to phonons, so the emission peaks at 1.28 eV. Of that relaxation, 0.29 eV is the correction for the cell's size, mostly for the ions' polarisation beyond it. The motion and its forces are only those within the cell. By the forces that set off that motion, the phonons' mean energy is 56 meV, and so the Huang–Rhys factor is 19. That makes the band 0.58 eV wide at half its height in the cold, and 0.65 eV at 300 K. The two states' parabolas cross 0.38 eV up, which is the classical barrier to capture without light. Any error in HSE06's gap passes into these energies. Stiff modes rule the phonons' mean energy, so the Huang–Rhys factor is a lower bound. In our tests in GaN, this method's emission peaks were 0.15 to 0.9 eV too low.", "The levels on the other site are only for information, and are from r²SCAN's energies in the first supercell, counted from HSE06's valence-band top. On Sn1 it costs as much in mid-gap, and has (+1/0) at 0.39 eV.", "By this method a hole also traps itself in the perfect crystal, by 0.24 eV, so no more than the rest of its depth binds it to the defect.", "O₂ is taken as no richer than at 1000 K and 1 bar, and all else is at 0 K. With the Fermi level less than 0.35 eV above the valence-band top its energy is below zero, so it would form until it had pushed the Fermi level back."]}, "run_times": {"this_property": ["Our DFT code, r²SCAN single point (12 atoms, 4×4×4 k-mesh): 4 s on 4 vCPUs (AMD EPYC).", "Our DFT code, HSE06 single point (12 atoms, 4×4×4 k-mesh): 16 s on 16 vCPUs (AMD EPYC).", "Our DFT code, r²SCAN single point with band energies (12 atoms, 5×5×5 k-mesh, bands at 4 k-points): 7 s on 4 vCPUs (AMD EPYC).", "Our DFT code, r²SCAN DFPT Γ-point phonons, permittivity and Born charges with their ground state (12 atoms, 108 k-points, further k-points of its own for the field's response): 29 s on 16 vCPUs (AMD EPYC).", "pydefect, finite-size charge corrections, 52 runs: 1 to 5 s each on 4 vCPUs, summing to 1.9 min.", "Its runs, timed or not, include those on the perfect crystal, and any on an element, but not those behind its hull of competing phases."]}}